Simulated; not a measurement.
{"formula": "Ca5PdO6", "space_group": "C2/m", "property": "relaxed structure and formation energy", "method": {"name": "r²SCAN", "program": "dft", "known_error": "On oxides and halides in our tests, it missed measured formation enthalpies by 0.07 eV per atom and volumes by 1% on average. Its competing phases and elements may have used any of our builds. Put on one zero, their energies agreed within 0.13 meV per atom in nine of ten, but about one magnetic run in fifty ended in another state."}, "notes": ["The hull is built from a list of measured and predicted phases of these elements, in the same method. Most of those were relaxed by a learned potential and then loosely by DFT, which in a few left the potential's cell as it was.", "In our tests the cohesive energies of 22 transition metals missed by 0.4 eV per atom on average, and a compound carries its elements' errors in proportion.", "A label such as Ca1 counts that element's sites, in the structure's order.", "The formation energy is relative to fcc Ca, fcc Pd (ferromagnetic in r²SCAN, unlike the real metal; the moments lower that metal by about 10 meV per Pd atom) and O₂ molecules.", "Our list of phases has no other structure of this formula, so none was compared.", "Its gap is called direct or indirect in the zone of the magnetic cell, which is twice as large as the crystal's primitive cell and folds its bands.", "r²SCAN can choose the wrong magnetic order, or give one to a crystal that really has none."], "caution": "Some of these results are doubtful; see the notes after them.", "structure": {"cell": {"a": 5.809, "b": 10.059, "c": 5.798, "beta": 109.43}, "sites": [["Ca", "2a", 0, 0, 0], ["Ca", "4g", 0, 0.3367, 0], ["Ca", "4h", 0, 0.1673, 0.5], ["Pd", "2d", 0, 0.5, 0.5], ["O", "4i", 0.2493, 0, 0.7504], ["O", "8j", 0.2489, 0.1671, 0.2481]], "relaxed_in": "r²SCAN", "before_relaxation": {"source": "a calculated one from the Alexandria database", "space_group": "C2/m", "cell": {"a": 5.866, "b": 10.168, "c": 5.852, "beta": 109.33}, "sites": [["Ca", "2a", 0, 0, 0], ["Ca", "4g", 0, 0.3372, 0], ["Ca", "4h", 0, 0.1675, 0.5], ["Pd", "2d", 0, 0.5, 0.5], ["O", "4i", 0.2485, 0, 0.7512], ["O", "8j", 0.2474, 0.168, 0.2468]]}}, "values": {"formation_energy_eV_per_atom": -2.717, "energy_above_hull_meV_per_atom": 86, "cohesive_energy_eV_per_atom": 5.35, "band_gap_eV": 1.7, "gap_is_direct": false, "least_direct_gap_eV": 1.71, "density_g_per_cm3": 4.19, "volume_Å3_per_atom": 13.31, "magnetic_order": "antiferromagnetic", "kind_of_order_is_decided_in_this_method": true, "net_moment_μB_per_formula_unit": 0.0, "dimensions_of_bonding": 3, "is_polar": false, "nearest_neighbours_Å": {"Ca–O": 2.35, "Pd–O": 2.37}, "neighbours": {"Ca1": "6 O (2 at 2.36 and 4 at 2.37 Å) [CaO₆ octahedron]", "Ca2": "6 O (2 at 2.35, 2 at 2.37 and 2 at 2.39 Å) [CaO₆ octahedron]", "Ca3": "6 O at 2.37 Å [CaO₆ octahedron]", "Pd": "6 O (2 at 2.37 and 4 at 2.38 Å) [PdO₆ octahedron]", "O1": "5 Ca (2 at 2.35, 1 at 2.36 and 2 at 2.37 Å) and 1 Pd at 2.37 Å", "O2": "5 Ca (4 at 2.37 and 1 at 2.39 Å) and 1 Pd at 2.38 Å"}, "shortest_distances_of_other_pairs_Å": {"Ca–Ca": 3.29, "Ca–Pd": 3.33}, "lowest_mixture_of_other_formulas": [{"formula": "CaO", "space_group": "Fm-3m", "share_of_atoms": 0.778, "formation_energy_eV_per_atom": -3.219, "structure_is_from": "the Materials Project"}, {"formula": "CaPd3O4", "space_group": "Pm-3n", "share_of_atoms": 0.222, "formation_energy_eV_per_atom": -1.348, "structure_is_from": "the Materials Project"}], "energy_above_that_mixture_meV_per_atom": 86}, "notes_on_the_results": {"notes": ["DFT reaches this structure both by itself and after a learned potential has taken the relaxation's first steps. No distortion of lower symmetry was looked for, except any that an order of spins or orbitals brings, so the crystal may be unstable against one.", "Through their 6 O, Ca1 and Ca2 each share edges with 10 Ca and 2 Pd, and corners with 4 Ca (Ca–O–Ca 179°) and 2 Pd. Through its 6 O, Ca3 shares edges with 9 Ca and 3 Pd, and corners with 6 Ca (Ca–O–Ca 179°). Through its 6 O, Pd shares edges with 12 Ca, and corners with 6 Ca.", "Without a U, the gap in r²SCAN of a compound with moments on an open d shell can be several times too narrow."]}, "run_times": {"relaxation_and_ground_state": ["The learned potential PET-MAD, first guess at the structure, which DFT may not use (12 atoms): 11 s on 4 vCPUs (AMD EPYC).", "r²SCAN single point, 10 runs: from 7 s (12 atoms, 36 k-points, light settings) to 20 s (24 atoms, 18 k-points, spin-polarised, light settings) on 4 vCPUs (AMD EPYC), summing to 2.5 min.", "r²SCAN single point, 3 runs (spin-polarised): from 10 s (24 atoms, 24 k-points, light settings) to 24 s (24 atoms, 147 k-points) on 16 vCPUs (AMD EPYC), summing to 48 s.", "r²SCAN relaxation, 2 runs (12 atoms, spin-polarised): 7 s (36 k-points, 4 steps) and 13 s (5×5×5 k-mesh, 5 steps) on 16 vCPUs (AMD EPYC).", "r²SCAN single point with band energies, 2 runs (24 atoms, 147 k-points, spin-polarised): 36 s (bands at 69 k-points) and 36 s (bands at 52 k-points) on 16 vCPUs (AMD EPYC).", "Together these used 48 vCPU-minutes."]}}